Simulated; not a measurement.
{"formula": "PtPS4", "space_group": "P-1", "property": "surface energy and work function", "of": {"face": "(1 1 0)", "termination": "S, with S at 0.57 Å and S at 1.01 Å beneath it as cut"}, "method": {"name": "r²SCAN+rVV10 on a slab", "program": "dft", "known_error": "In our r²SCAN tests, work functions were 0.2 eV too low on average and up to 0.7 (37 faces of 16 crystals), and five elements' mean surface energies within 21% of measurement; compounds' are untested."}, "notes": ["The surface stress is rough: in our test on one face of a metal, it went from 0.8 to 1.9 N/m with the mesh and the thickness.", "Layers, chains or molecules can stay where the learned potential left them, with forces under the limit, so the outer atoms' moves are unsure.", "The cut breaks no bond between nearest neighbours.", "The slab is bare and stoichiometric. A learned potential (PET-OMat) chose its cut and starting positions, from which r²SCAN+rVV10 relaxed it. A reconstruction may have been missed, and no other thickness was tried.", "The values leave out spin–orbit coupling."], "caution": "The crystal's structure or ground state is in some doubt; see the notes after the results.", "structure": {"cell": {"a": 5.959, "b": 6.411, "c": 7.67, "alpha": 85.45, "beta": 95.14, "gamma": 82.87}, "sites": [["Pt", "1a", 0, 0, 0], ["Pt", "1h", 0.5, 0.5, 0.5], ["P", "2i", 0.324, 0.787, 0.7727], ["S", "2i", 0.1061, 0.064, 0.7223], ["S", "2i", 0.1904, 0.5434, 0.6551], ["S", "2i", 0.3268, 0.755, 1.0397], ["S", "2i", 0.378, 0.2335, 0.339]], "relaxed_in": "r²SCAN+rVV10", "starting_structure": "a calculated one from the Alexandria database", "slab": {"atoms": 36, "thickness_A": 13.9, "surface_cell": {"a": 8.19, "b": 7.67, "gamma": 82.7}}}, "values": {"surface_energy_J_per_m2": 0.14, "work_function_eV": 6.1, "tensile_surface_stress_averaged_over_directions_N_per_m": 0.0, "outer_atoms_move_out_from_slab_middle_A": {"S": 0.01}}, "ground_state": {"method": "r²SCAN+rVV10", "program": "dft", "energy_above_hull_meV_per_atom": 126, "magnetic_order": "none"}, "notes_on_the_results": {"notes": ["The remaining notes are on the crystal's structure and ground state.", "The crystal's relaxation moved far from the starting structure."]}, "run_times": {"this_property": ["The learned potential PET-OMat, first guess at the structure, which DFT may not use (12 atoms): 14 s on 4 vCPUs (AMD EPYC).", "The learned potential PET-OMat, screening and relaxations of candidate slabs, 3 runs (at most 112 atoms): from 26 s (1 face) to 6.5 min (13 faces) on 16 vCPUs, summing to 7.7 min.", "r²SCAN+rVV10 relaxation in a fixed cell, 3 runs (36 atoms, cell with vacuum): from 65 s (25 k-points, 6 steps) to 4.2 min (28 k-points, 7 steps) on 16 vCPUs (Intel Xeon), summing to 6.6 min.", "r²SCAN+rVV10 single point, 6 runs: from 32 s (12 atoms, 810 k-points) to 1.9 min (36 atoms, 56 k-points, cell with vacuum) on 16 vCPUs (Intel Xeon), summing to 7.3 min.", "Together these used 5.8 vCPU-hours.", "These runs were for 3 cuts of its faces together."]}}